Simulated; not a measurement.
{"formula": "Ti4Pt5Al", "space_group": "P4/mmm", "property": "electric field gradients and quadrupole couplings", "method": {"name": "r²SCAN", "program": "dft", "known_error": "These runs use the DFT code's usual PAW data, as the ground state did."}, "notes": ["The gradients are for atoms at rest. Vzz is the tensor's principal value of largest size. A coupling is the size of eQVzz/h, for the isotope's tabulated quadrupole moment Q (Stone, IAEA, INDC(NDS)-0833, 2021). A site's number counts its element's sites in the structure's order.", "Spin–orbit coupling is left out, which can move the gradients at and beside Pt. In our tests it moved some heavy elements' by next to nothing, and Bi's in Bi₂Se₃ by over half.", "The gradients are those of the magnetic state, whose order, uneven filling of the orbitals or slight distortion can give a site a gradient or an asymmetry that the structure's symmetry forbids. Where it makes a site's atoms differ, the largest is given. An NQR line leaves out the hyperfine field of that order, which would split it."], "caution": "Some of these results are doubtful; see the notes after them.", "structure": {"cell": {"a": 3.344, "c": 13.89}, "sites": [["Ti", "2g", 0, 0, 0.1003], ["Ti", "2g", 0, 0, 0.2978], ["Pt", "1c", 0.5, 0.5, 0], ["Pt", "2h", 0.5, 0.5, 0.2004], ["Pt", "2h", 0.5, 0.5, 0.4008], ["Al", "1b", 0, 0, 0.5]], "relaxed_in": "r²SCAN", "starting_structure": "a calculated one from the Alexandria database"}, "values": {"sites": {"Ti1": {"Vzz_1e21_V_per_m2": -1.74, "asymmetry": 0.0, "isotope": "49Ti", "quadrupole_coupling_size_MHz": 10.4, "highest_NQR_line_MHz": 2.23}, "Ti2": {"Vzz_1e21_V_per_m2": -2.27, "asymmetry": 0.0, "isotope": "49Ti", "quadrupole_coupling_size_MHz": 13.6, "highest_NQR_line_MHz": 2.91}, "Pt1": {"Vzz_1e21_V_per_m2": -17.2, "asymmetry": 0.0, "Vzz_axis": "along c (towards a neighbouring Pt)"}, "Pt2": {"Vzz_1e21_V_per_m2": -16.7, "asymmetry": 0.0, "Vzz_axis": "along c (towards a neighbouring Pt)"}, "Pt3": {"Vzz_1e21_V_per_m2": -18.2, "asymmetry": 0.0, "Vzz_axis": "along c (towards a neighbouring Pt)"}, "Al": {"Vzz_1e21_V_per_m2": -1.63, "asymmetry": 0.0, "isotope": "27Al", "quadrupole_coupling_size_MHz": 5.79, "highest_NQR_line_MHz": 1.74}}}, "ground_state": {"method": "r²SCAN", "program": "dft", "energy_above_hull_meV_per_atom": 107, "magnetic_order": "antiferromagnetic"}, "notes_on_the_results": {"notes": ["By Löwdin's projections in the DFT code, Pt1's d orbitals hold 8.94 electrons, and dxy + dx²−y² − (dxz + dyz)/2 − dz² is +0.09, with z along the axis of Vzz; Pt2's d orbitals hold 8.94 electrons, and dxy + dx²−y² − (dxz + dyz)/2 − dz² is +0.08, with z along the axis of Vzz; Pt3's d orbitals hold 9.00 electrons, and dxy + dx²−y² − (dxz + dyz)/2 − dz² is +0.10, with z along the axis of Vzz. These counts move charge from anions to cations, so they compare only between sites with like neighbours, and to about 0.03 electron. A positive imbalance makes Vzz more positive, but uneven p orbitals, which aren't counted, often outweigh it.", "The gradient at Pt1, Pt2 and Pt3 is what is left of large parts that cancel.", "At Ti1, Ti2 and Al, a coarser mesh of k-points may change the gradient by up to a quarter, or by 0.04 × 10²¹ V/m² where it is small.", "We haven't compared a gradient at Pt1, Pt2 and Pt3 with measurement, so the known error doesn't cover it.", "The remaining notes are on the crystal's structure and ground state.", "DFT often gives a metal weak moments that the real one lacks, so this one's may not be real."]}, "run_times": {"this_property": ["r²SCAN single point with electric field gradients (10 atoms, 2,592 k-points, spin-polarised): 61 s on 16 vCPUs (Intel Xeon).", "r²SCAN single point with electric field gradients on a coarser k-mesh as a check (10 atoms, 1,176 k-points, spin-polarised): 6.0 min on 4 vCPUs (Intel Xeon).", "r²SCAN single point (10 atoms, 576 k-points, spin-polarised): 4.3 min on 4 vCPUs (Intel Xeon).", "Together these used 58 vCPU-minutes."]}}